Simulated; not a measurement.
{"formula": "PtAs2", "space_group": "Pa-3", "property": "sound speeds, the Debye temperature, and rough estimates of the thermal conductivity", "method": {"name": "Christoffel's equation for sound, starting from the crystal as relaxed in MS2", "program": "VASP 6.6.1", "run_in": "MS2", "by_quantity": ["Debye temperature, longitudinal speed of sound, transverse speed of sound: MS2, from the elastic constants"], "in_general": "The elastic constants, from strained cells in the ground state's own method, give the speeds and the Debye temperature. Cahill's model gives the conductivity of a glass, and Slack's formula a rough one for the crystal, with no scattering calculated and the anharmonicity guessed from Poisson's ratio. In our test on 51 measured crystals, with r²SCAN's elastic constants, Slack's was typically off by a factor of 2.6, either way. The ground state's own program gives the stresses. Our own scripts fit the elastic constants to them, and apply the published formulas."}, "structure": {"cell": {"a": 5.957}, "sites": [["Pt", "4a", 0, 0, 0], ["As", "8c", 0.3838, 0.3838, 0.3838]], "relaxed_in": "MS2", "starting_structure": "a measured one from the Crystallography Open Database"}, "values": {"longitudinal_sound_speed_of_a_polycrystal_in_km/s": 5.18, "shear_sound_speed_of_a_polycrystal_in_km/s": 3.04, "Debye_mean_of_the_sound_speeds_in_km/s": 3.35, "highest_sound_speed_in_any_direction_in_km/s": 5.59, "lowest_sound_speed_in_any_direction_in_km/s": 2.74, "acoustic_impedance_of_a_polycrystal_in_MRayl": 56.1, "Debye_temperature_from_the_elastic_constants_in_K": 383, "least_lattice_thermal_conductivity_at_300_K_by_Cahill's_model_in_W/(m_K)": 0.84, "lattice_thermal_conductivity_at_300_K_by_Slack's_formula_in_W/(m_K)": 16.6}, "notes_on_the_results": {"notes": ["Sound, from the elastic constants by VASP's MS2: in a polycrystal 5.18 km/s lengthwise and 3.04 in shear, from a bulk modulus of 157 GPa, a shear modulus of 100 GPa and a density of 10.84 g/cm³. Its acoustic impedance is 56.1 MRayl.", "The three waves' speeds in km/s are 5.59, 2.74 and 2.74 along a. Over all directions they range from 2.74 to 5.59.", "Debye temperature: 383 K, from a mean speed of 3.35 km/s, which is over the single crystal's directions and weights the slowest waves most.", "Cahill's model gives 0.84 W/(m K) at 300 K for the conductivity that its lattice would have as a glass, which is roughly the least that it could have.", "Slack's formula gives 17 W/(m K) at 300 K, for 12 atoms in the primitive cell and a Grüneisen parameter of 1.44, which is only guessed from Poisson's ratio, 0.24. No scattering of phonons was calculated."]}, "run_times": {"this_calculation": ["The learned potential PET-OMat, finite-difference Hessian to precondition DFT's relaxation, 2 runs (12 atoms): 10 s each on 4 vCPUs (AMD EPYC).", "VASP, MS2 relaxation in a fixed cell for the elastic constants, 2 runs (12 atoms, 250 k-points, 3 steps): 6.3 to 10 min each on 32 vCPUs (AMD EPYC).", "Together these used 8.7 vCPU-hours."]}}